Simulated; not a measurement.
{"formula": "AgBiGe2O6", "space_group": "C2/c", "property": "orbital make-up of the electronic states", "method": {"name": "r²SCAN, with Löwdin's projections of the states", "program": "our DFT code", "known_error": "In our tests on 61 crystals, our DFT code and VASP agreed within 0.05 eV on a centre and 1 point on a share nine times in ten, but another choice of orbitals often changes a share by 10 to 60% of itself, and typically moves a centre by 0.1 eV, or by 0.3 for an early metal's d and 0.7 for a metal's p."}, "notes": ["Our DFT code projects the states on free atoms' orbitals, made orthogonal by Löwdin's method, and our own script averages over energy, so counts and shares are approximate.", "A shell's centre is the mean energy of the middle 80% of its filled states, over all its element's atoms, and its marks are the means around their 10% and 90% points. Its count includes its share of the bonds, so a formally empty shell has one too.", "What a shell has below the lowest energy that is counted, as in the 2s bands of N, O and F, is left out, so its count can be short.", "Energies are from the valence-band top, and states are counted down to −12 eV, or −17 for Bi 6s and Ge 4s. A shell may have gaps between its marks, so its centre is a mean and needn't be a level. Weight in a distant band can pull a mark far out, and the centre too.", "The shares of the highest filled and the lowest empty state are means over any states that are degenerate with them. Those within 0.3 eV can differ, since a flatter band nearby can outweigh that state.", "The rest of the states lies in shells that aren't named, such as most elements' outer s, or in no orbital, as between the atoms. Most metals' empty p shells aren't projected on, so their neighbours' counts and shares take in part of that weight.", "These states are calculated without spin–orbit coupling, which would split Bi 6p.", "The remaining notes are on the crystal's structure and ground state.", "r²SCAN puts Cu's and Ag's filled d levels too high, so such a compound's gap is typically 0.8 to 1.5 eV too narrow, and can close.", "With spin–orbit coupling a gap in r²SCAN is usually too narrow, so it needn't be nearer the real one than the gap without."], "values": {"filled_shells": {"Ag 4d": {"electrons_per_atom": 9.9, "centre_eV": -1.65, "lower_mark_eV": -3.3, "upper_mark_eV": -0.6}, "Bi 6s": {"electrons_per_atom": 1.8, "centre_eV": -8.38, "lower_mark_eV": -10.5, "upper_mark_eV": -0.8}, "Bi 6p": {"electrons_per_atom": 1.2, "centre_eV": -4.63, "lower_mark_eV": -6.5, "upper_mark_eV": -2.7}, "Ge 4s": {"electrons_per_atom": 0.5, "centre_eV": -8.21, "lower_mark_eV": -9.9, "upper_mark_eV": -5.5}, "Ge 4p": {"electrons_per_atom": 1.0, "centre_eV": -5.09, "lower_mark_eV": -7.0, "upper_mark_eV": -2.6}, "O 2p": {"electrons_per_atom": 5.0, "centre_eV": -3.47, "lower_mark_eV": -6.8, "upper_mark_eV": -1.3}}, "shares_within_0.3_eV_of_the_valence_band_top_percent": {"Ag 4d": 48, "O 2p": 42, "Bi 6s": 3, "Ge 4p": 1, "Bi 6p": 1, "the rest": 5}, "shares_within_0.3_eV_of_the_conduction_band_bottom_percent": {"Bi 6p": 23, "O 2p": 18, "Ge 4s": 15, "Ge 4p": 3, "Bi 6s": 2, "Ag 4d": 1, "the rest": 37}, "shares_of_the_highest_filled_state_percent": {"O 2p": 53, "Ag 4d": 36, "Bi 6s": 7, "Ge 4p": 1, "the rest": 4}, "shares_of_the_lowest_empty_state_percent": {"Bi 6p": 33, "O 2p": 17, "Ge 4s": 16, "Ge 4p": 1, "Bi 6s": 1, "Ag 4d": 1, "the rest": 32}}, "structure": {"cell": {"a": 10.619, "b": 10.027, "c": 5.637, "beta": 106.53}, "sites": [["Ag", "4e", 0, 0.1983, 0.25], ["Bi", "4e", 0, 0.6199, 0.25], ["Ge", "8f", 0.2042, 0.0792, 0.7424], ["O", "8f", 0.1245, 0.4302, 0.1581], ["O", "8f", 0.1372, 0.2335, 0.6386], ["O", "8f", 0.1418, 0.0345, 0.9934]], "relaxed_in": "r²SCAN", "starting_structure": "a calculated one from the Alexandria database"}, "ground_state": {"method": "r²SCAN", "program": "our DFT code", "energy_above_hull_meV_per_atom": 61, "magnetic_order": "none"}, "run_times": {"this_property": ["Our DFT code, r²SCAN single point with density of states (20 atoms, 80 k-points, 640-point k-mesh for the density of states): 42 s on 16 vCPUs (AMD EPYC)."]}}